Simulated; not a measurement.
{"formula": "MnCuP", "space_group": "Pnma", "property": "altermagnetism and spin splitting", "method": {"name": "r²SCAN", "program": "dft", "known_error": "Its classing of a given order agreed with a second analysis for all 137 antiferromagnets in our tests, so it is as sure as the calculated order and structure."}, "notes": ["The remaining notes are on the crystal's structure and ground state.", "r²SCAN can give a metal moments that are too large, or that the real one lacks, and can choose the wrong order.", "r²SCAN's large moments on Mn made several metals' volumes over 5% too large in our tests."], "caution": "The crystal's structure or ground state is in some doubt; see the notes after the results.", "structure": {"cell": {"a": 6.244, "b": 3.691, "c": 7.007}, "sites": [["Mn", "4c", 0.0376, 0.25, 0.1705], ["Cu", "4c", 0.1268, 0.25, 0.5608], ["P", "4c", 0.246, 0.25, 0.8754]], "relaxed_in": "r²SCAN", "starting_structure": "a calculated one from the Materials Project"}, "values": {"is_altermagnet": false, "largest_spin_moment_within_a_sphere_μB": 3.81, "best_other_order_less_best_altermagnet_meV_per_magnetic_atom": -65}, "ground_state": {"method": "r²SCAN", "program": "dft", "energy_above_hull_meV_per_atom": 7, "magnetic_order": "antiferromagnetic"}, "notes_on_the_results": {"notes": ["In the calculated order, spins are opposed in all of the Mn–Mn pairs at 3.05 Å and in all at 3.32 Å. The real crystal's pattern can be another.", "It isn't an altermagnet, since an inversion takes one spin's atoms to the other's, which makes the two spins' bands the same at every k-point. Of the orders that were searched, the best altermagnet lies 65 meV per Mn higher. That compares the best order of each sort on the structure and k-points of the search's rougher runs, and so leaves out what each gains by relaxing.", "The remaining notes are on the crystal's structure and ground state.", "The ground state's bands, in r²SCAN, touch or overlap only slightly, and that functional can close a real gap."]}}